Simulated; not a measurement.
{"formula": "Ca2Yb(BO3)2", "space_group": "C2/m", "property": "plasma frequency and Fermi velocity", "method": {"name": "r²SCAN", "program": "The DFT code and BoltzTraP2 26.3.1", "known_error": "In our tests on 28 metals, its plasma frequencies missed the measured ones by 13% in the median and were mostly too high, most of all in the magnets Fe and FeSn, at 1.7 and 2.6 times the measured."}, "notes": ["BoltzTraP2 interpolated the bands from 1208 irreducible k-points. The sums over the Fermi surface are at 300 K, without spin–orbit coupling. The plasma frequency is Drude's, unscreened. All electrons are taken to have one mean free path λ, which isn't calculated. Correlations that make electrons heavier are left out.", "The remaining notes are on the crystal's structure and ground state.", "r²SCAN binds trivalent Yb too weakly, by about 0.6 eV for each Yb atom beyond its usual error, and divalent YbCl₂ by 0.4, in our tests against measurement."], "caution": "Some of these results are doubtful; see the notes after them.", "values": {"plasma_frequency_eV": 0.72, "rms_fermi_velocity_1e5_m_per_s": 1.24, "resistivity_times_mean_free_path_1e-16_ohm_m2": 245, "lowest_plasma_frequency_eV": 0.64, "highest_plasma_frequency_eV": 0.79, "resistivity_times_mean_free_path_along_best_axis_1e-16_ohm_m2": 213, "resistivity_times_mean_free_path_along_worst_axis_1e-16_ohm_m2": 306}, "structure": {"cell": {"a": 8.943, "b": 5.189, "c": 6.276, "beta": 118.79}, "sites": [["Ca", "4i", 0.2024, 0, 0.6751], ["Yb", "2a", 0, 0, 0], ["B", "4i", 0.4606, 0, 0.2546], ["O", "4i", 0.2866, 0, 0.1286], ["O", "8j", 0.0534, 0.2717, 0.3183]], "relaxed_in": "r²SCAN", "starting_structure": "a calculated one from the Alexandria database"}, "ground_state": {"method": "r²SCAN", "program": "dft", "energy_above_hull_meV_per_atom": 90, "magnetic_order": "none"}, "notes_on_the_results": {"notes": ["The plasma frequency is 0.79 eV along c, 0.72 along b and 0.64 normal to the bc plane, with a root mean square of 0.72. On their own k-mesh, these sums have 0.15 states per eV and atom at the Fermi level.", "The resistivity times λ is 213 × 10⁻¹⁶ Ω m² along [10−1], 235 along b and 306 at 23° from [101], with a harmonic mean of 245.", "r²SCAN puts ytterbium's filled 4f states too high, so the real crystal may be a semiconductor, with no Fermi surface.", "In this method it has few carriers, whose number rests on a slight overlap of the bands, so these figures are only rough.", "The remaining notes are on the crystal's structure and ground state.", "r²SCAN puts ytterbium's filled 4f states too high, which often closes a gap. In that functional the crystal's electrons nearly fill whole bands, so the real one may well be a semiconductor.", "Spin–orbit coupling takes the ground state's density of states at the Fermi level from 0.18 to 0.00 per eV per atom."]}, "run_times": {"this_property": ["r²SCAN single point with band energies, 5 runs (11 atoms, 384 k-points): from 10 s (bands at 160 k-points) to 39 s (bands at 320 k-points) on 16 vCPUs (Intel Xeon), summing to 1.8 min.", "BoltzTraP2, band interpolation and Boltzmann transport, 3 runs (11 atoms, 8 bands): from 6 s (160 irreducible k-points) to 9 s (1,208 irreducible k-points) on 4 vCPUs (AMD EPYC), summing to 21 s.", "Together these used 29 vCPU-minutes."]}}